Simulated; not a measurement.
{"formula": "SrCa2Ni2", "space_group": "C2/c", "property": "orbital make-up of the electronic states", "method": {"name": "r²SCAN, with Löwdin's projections of the states", "program": "our DFT code", "known_error": "In our tests on 61 crystals, our DFT code and VASP agreed within 0.05 eV on a centre and 1 point on a share nine times in ten, but another choice of orbitals often changes a share by 10 to 60% of itself, and typically moves a centre by 0.1 eV, or by 0.3 for an early metal's d and 0.7 for a metal's p."}, "notes": ["Our DFT code projects the states on free atoms' orbitals, made orthogonal by Löwdin's method, and our own script averages over energy, so counts and shares are approximate.", "A shell's centre is the mean energy of the middle 80% of its filled states, over all its element's atoms, and its marks are the means around their 10% and 90% points. Its count includes its share of the bonds, so a formally empty shell has one too.", "Energies are from the Fermi level, and states are counted down to −12 eV. A shell may have gaps between its marks, so its centre is a mean and needn't be a level. Weight in a distant band can pull a mark far out, and the centre too.", "Densities of states are of both spins, and are converged to about 5%, except beside narrow peaks and in dips. Those at the Fermi level are averaged over about 0.1 eV, so beside a steep edge they take in its tail.", "The rest of the states lies in shells that aren't named, such as most elements' outer s, or in no orbital, as between the atoms. Most metals' empty p shells aren't projected on, so their neighbours' counts and shares take in part of that weight.", "The empty d shells of Sr and Ca are projected on for the shares, and not for the counts.", "The d shells of Sr and Ca are wide enough to take in part of the neighbours' states, so their weight at the Fermi level can be too high."], "caution": "The crystal's structure or ground state is in some doubt; see the notes after the results.", "structure": {"cell": {"a": 13.604, "b": 6.178, "c": 7.622, "beta": 119.25}, "sites": [["Sr", "4e", 0, 0.119, 0.25], ["Ca", "8f", 0.1997, 0.4281, 0.7947], ["Ni", "8f", 0.0354, 0.3839, 0.9228]], "relaxed_in": "r²SCAN", "starting_structure": "a calculated one from the Alexandria database"}, "values": {"filled_shells": {"Ni 3d": {"electrons_per_atom": 9.1, "centre_eV": -1.52, "lower_mark_eV": -2.4, "upper_mark_eV": -0.6}}, "states_at_the_fermi_level_per_eV_per_atom": 0.7, "mean_states_per_eV_per_atom_in_ranges_from_the_fermi_level": {"−1.5 to 0 eV": 1.61, "−0.3 to 0 eV": 0.89, "0 to 0.3 eV": 0.66, "0 to 1.5 eV": 0.86}, "shares_at_the_fermi_level_percent": {"Ni 3d": 41, "Ca 3d": 22, "Sr 4d": 13, "the rest": 24}, "states_at_the_fermi_level_per_eV_per_atom_of_its_element": {"Sr 4d": 0.47, "Ca 3d": 0.39, "Ni 3d": 0.72}}, "ground_state": {"method": "r²SCAN", "program": "our DFT code", "energy_above_hull_meV_per_atom": 131, "magnetic_order": "ferromagnetic", "kind_of_order_is_decided_in_this_method": false}, "notes_on_the_results": {"notes": ["Within 1.5 eV of the Fermi level the density of states, per eV and atom and averaged over about 0.1 eV, is highest (2.46) at −1.20 eV. It stays above half of that from −2.53 to −0.53 eV, which reaches beyond those 1.5 eV. Within 1.5 eV of the Fermi level it is lowest (0.65) at +0.10 eV.", "The remaining notes are on the crystal's structure and ground state.", "The magnetic order is undecided, since the lowest states are too close to rank with confidence. DFT often gives a metal weak moments that the real one lacks, so this one's may not be real."]}, "run_times": {"this_property": ["Our DFT code, r²SCAN single point with density of states, 2 runs (10 atoms, 294 k-points, 1,440-point k-mesh for the density of states, spin-polarised): 2.4 to 4.5 min each on 16 vCPUs.", "Of these, the runs added for the analysis of the shells (methods run: r²SCAN) used 38 vCPU-minutes.", "Of these, the runs added for the analysis of the Fermi level (methods run: r²SCAN) used 72 vCPU-minutes.", "A calculation may also rest on runs that weren't added for it."]}}